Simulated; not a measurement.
{"formula": "NiZnGa2", "space_group": "Cmcm", "property": "Bader charges", "method": {"name": "r²SCAN, with Bader's analysis of the density", "program": "our DFT code", "known_error": "In our tests on over 100 crystals, our DFT code's and VASP's mean charges of an element differed by 0.01 e in the median, and by about 0.3 e at most, in perchlorates, where our DFT code's match a calculation with all the electrons."}, "notes": ["A Bader charge is not an oxidation state: in a salt it's usually smaller, and in an alloy it also counts how the atoms share the space.", "Our own script averages the atoms' charges, and gives any maximum of the density on a bond between two like atoms of a non-metal or metalloid to those atoms.", "Electrons between the atoms, as in an electride, count as an atom's unless the density has a maximum there."], "values": {"mean_charges_e": {"Ni": -0.56, "Zn": 0.27, "Ga": 0.15}, "mean_basin_volumes_Å3": {"Ni": 13.5, "Zn": 13.4, "Ga": 14.6}}, "structure": {"cell": {"a": 3.133, "b": 9.088, "c": 7.87}, "sites": [["Ni", "4c", 0, 0.2391, 0.25], ["Zn", "4c", 0, 0.9569, 0.25], ["Ga", "8f", 0, 0.3624, 0.5422]], "relaxed_in": "r²SCAN", "starting_structure": "a calculated one from the Alexandria database"}, "ground_state": {"method": "r²SCAN", "program": "our DFT code", "energy_above_hull_meV_per_atom": 90, "magnetic_order": "none"}, "run_times": {"this_property": ["Our DFT code, r²SCAN single point with Bader charges (8 atoms, 800 k-points): 39 s on 4 vCPUs (Intel Xeon)."]}}